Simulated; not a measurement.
{"formula": "Mo2SeS3", "space_group": "P3m1", "property": "point defect", "of": {"defect": "interstitial H"}, "method": {"name": "DD-RSH-CAM supercell at one k-point, with the atoms held where r²SCAN+rVV10 left them after a search in PBEsol, and corrected for its size", "program": "VASP 6.6.1, with our DFT code for the band gap and the permittivities, and pydefect 0.10.1 for the correction", "known_error": "Hydrogen's levels were 0.13 eV from measured ones on average in eight semiconductors."}, "notes": ["Charges from +1 to −1 were calculated, in a supercell of 54 atoms whose images lie 9.6 Å apart. There, at one mean-value k-point, away from Γ, VASP relaxed 13 defect structures with PBEsol, and then, with r²SCAN+rVV10, the best at each charge that the defect held. A relaxation stops, often at its first step in the second functional, once it is predicted to gain under 4 meV more in the first or 8 meV in the second, and that gain is counted. One that runs out of steps may have up to 50 meV left. The size correction (after Kumagai and Oba) uses a static permittivity of 6.1 to 15.4 by axis.", "VASP then ran DD-RSH-CAM on four of the defect's structures and on the perfect cell, with the atoms held. Those are the states that were stable in r²SCAN or might become so, and the hybrid hasn't tested any other charge. The valence-band top is the perfect cell's highest level, moved by r²SCAN's step from its k-point to the true top, and the gap of 1.2 eV is DD-RSH-CAM's by our DFT code. DD-RSH-CAM's share of exact exchange falls from 100% at short range to 8% at long range, which is the inverse of the crystal's electronic permittivity, and is half way between at 0.3 Å. Where a band edge is made of d levels whose shell isn't full, DD-RSH-CAM's gap can be far too wide: by 1 to 3 eV in the monoxides from MnO to NiO (Liu et al., 2020, J. Phys.: Condens. Matter 32, 015502). In our tests it is 0.7 eV too wide in TiO₂, whose shell is empty, and in LiCoO₂, whose cobalt has no moment, it is 6.5 eV where HSE06 gives 4.2.", "Only its likeliest places were calculated, so a lower one may have been missed. Only the nearest neighbours are listed, so longer bonds may be left out.", "A shallow level's depth isn't the hybrid's own, since the model takes its mass and permittivity from the study in r²SCAN."], "caution": "Some of these results are doubtful; see the notes after them.", "values": {"host_band_gap_eV": 1.2, "stable_charges": [1, 0], "transition_levels": [{"charges": "+1/0", "above_valence_band_eV": 1.13, "below_conduction_band_eV": 0.07, "kind": "shallow donor"}]}, "structure": {"cell": {"a": 3.205, "c": 12.595}, "sites": [["Mo", "1a", 0, 0, 0], ["Mo", "1b", "1/3", "2/3", 0.4899], ["Se", "1a", 0, 0, 0.6252], ["S", "1a", 0, 0, 0.3682], ["S", "1b", "1/3", "2/3", 0.1228], ["S", "1b", "1/3", "2/3", 0.8773]], "relaxed_in": "r²SCAN+rVV10", "starting_structure": "a calculated one from the Materials Project"}, "ground_state": {"method": "r²SCAN+rVV10", "program": "our DFT code", "energy_above_hull_meV_per_atom": 7, "magnetic_order": "none"}, "notes_on_the_results": {"notes": ["As the Fermi level rises through the gap, the defect's charge goes from +1 to 0. (+1/0) is shallow: no deeper state of its electron was found, and a hydrogen-like model with a calculated band mass of 0.65 free-electron masses binds it by roughly 0.069 eV. No negative state was found to be stable in the gap (though the crossing (+1/−1) lies only 0.19 eV inside the conduction band).", "Counting from the valence-band top, the study from r²SCAN+rVV10's energies, in HSE06's gap of 1.2 eV, has (+1/0) shallow, about 0.069 eV from the conduction-band bottom by a hydrogen-like model.", "At a charge of +1, it has 1 S at 1.38 Å.", "These further numbers aren't settled. Another state at a charge of 0 isn't counted, since some of the charge is in a band. If it is counted, then by DD-RSH-CAM's own states, at +1, 0 and −1, (+1/0) lies 0.23 eV inside the conduction band. The energy of so spread an electron depends on the cell. At its one k-point, the perfect crystal's lowest empty level lies 0.49 eV above the conduction-band bottom, and the electron gains up to 0.16 eV by exchange with itself.", "The remaining notes are on the crystal's structure and ground state.", "An estimate puts this formula's other structure higher. It rests on a stored DFT result in our DFT code's r²SCAN, shifted by a fit to the scale of our DFT code's r²SCAN+rVV10. Only the shift depends on a structure that a learned potential relaxed.", "At its size, the gap in r²SCAN+rVV10 is typically 20 to 40% too narrow, by our tests, and can be under half the real one."]}, "run_times": {"this_property": ["Our DFT code, r²SCAN DFPT permittivity and Born charges with their ground state (6 atoms, 225 k-points, 225-point k-mesh for the density and further k-points of its own for the field's response): 22 s on 4 vCPUs (AMD EPYC 9R45).", "Our DFT code, RPA@r²SCAN dielectric matrix at one q-point with its ground state (6 atoms, 9 k-points, 1,006 empty bands, 150 eV screening cutoff): 18 s on 16 vCPUs (AMD EPYC).", "Our DFT code, DD-RSH-CAM single point, 2 runs (6 atoms, 225 k-points): 43 to 56 s each on 16 vCPUs (AMD EPYC).", "Our DFT code, DD-RSH-CAM's screened stand-in single point with band energies (6 atoms, 225 k-points, bands at 1 k-point): 61 s on 16 vCPUs (AMD EPYC).", "Our DFT code, r²SCAN single point, 2 runs (6 atoms): 5 s (98 k-points) and 9 s (432 k-points) on 4 vCPUs (Intel Xeon).", "Our DFT code, r²SCAN single point with band energies, 3 runs (6 atoms, 225 k-points): from 6 s (bands at 4 k-points) to 17 s (bands at 179 k-points) on 4 vCPUs, summing to 31 s.", "Our DFT code, HSE06 single point with band energies (6 atoms, 225 k-points, bands at 2 k-points): 55 s on 16 vCPUs (AMD EPYC).", "Our DFT code, HSE06 single point (6 atoms, 225 k-points): 40 s on 16 vCPUs (AMD EPYC).", "Our DFT code, r²SCAN DFPT Γ-point phonons, permittivity and Born charges with their ground state (6 atoms, 225 k-points, 225-point k-mesh for the density and further k-points of its own for the field's response): 19 s on 16 vCPUs (AMD EPYC).", "pydefect, finite-size charge corrections, 15 runs: 2 to 3 s each on 4 vCPUs (AMD EPYC), summing to 40 s.", "Its runs, timed or not, include those on the perfect crystal, and the semilocal search for the defect's structures."]}}